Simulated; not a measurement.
{"formula": "ScTaNbO6", "space_group": "P4_2nm", "property": "effective masses", "method": {"name": "r²SCAN without spin–orbit coupling or phonons, as the bare bands' conductivity masses, averaged over each edge's carriers at 300 K", "program": "The DFT code and BoltzTraP2 26.3.1", "known_error": "We have no test on magnets or on bands as narrow as its holes', whose masses depend strongly on the functional, and whose real carriers often hop as small polarons."}, "notes": ["A carrier's mass is the harmonic mean over directions.", "The distance to the next band is the least at one k-point, among the states within 0.1 eV of the edge.", "The masses are averaged over magnetic domains.", "Spin–orbit coupling on its heavy atoms can change the masses markedly.", "The moments are held in their order, which a real crystal may have lost at 300 K. Another order, even of nearly the same energy, can halve or double a heavy mass.", "The remaining notes are on the crystal's structure and ground state.", "r²SCAN can choose the wrong magnetic order, or give one to a crystal that really has none."], "caution": "Some of these results are doubtful; see the notes after them.", "values": {"electron_mass_mₑ": 2.2, "electron_masses_by_direction_mₑ": {"in the ab plane": 3.2, "along c": 1.4}, "electron_density_of_states_mass_mₑ": 3.9, "effective_density_of_conduction_states_at_300_K_per_cm3": 1.9e+20, "distance_to_the_next_conduction_band_of_its_spin_eV": 0.0, "hole_mass_mₑ": 7.6, "hole_masses_by_direction_mₑ": {"in the ab plane": 26, "along c": 3.1}, "hole_density_of_states_mass_mₑ": 12, "effective_density_of_valence_states_at_300_K_per_cm3": 1e+21, "distance_to_the_next_valence_band_of_its_spin_eV": 0.0}, "structure": {"cell": {"a": 4.76, "c": 9.443}, "sites": [["Sc", "2a", 0, 0, 0], ["Ta", "2a", 0, 0, 0.3395], ["Nb", "2a", 0, 0, 0.6691], ["O", "4c", 0.1932, 0.1932, 0.4943], ["O", "4c", 0.2013, 0.2013, 0.1772], ["O", "4c", 0.2061, 0.2061, 0.8321]], "relaxed_in": "r²SCAN", "starting_structure": "a calculated one from the Alexandria database"}, "ground_state": {"method": "r²SCAN", "program": "dft", "energy_above_hull_meV_per_atom": 59, "magnetic_order": "antiferromagnetic"}, "notes_on_the_results": {"notes": ["The gap of these bands, 0.43 eV, is well under HSE06's, 1.59, but HSE06 can overstate the gaps of such compounds, so either may be the nearer.", "The real crystal may be a metal, without these band edges.", "The magnetic cell is twice as large as the crystal's primitive cell. That folds the bands, so the next band can be the same one, brought from another wavevector.", "The remaining notes are on the crystal's structure and ground state.", "Without a U, the gap in r²SCAN of a compound with moments on an open d shell can be several times too narrow."]}, "run_times": {"this_property": ["r²SCAN single point with band energies (36 atoms, 96 k-points, bands at 38 k-points, spin-polarised): 70 s on 16 vCPUs (AMD EPYC).", "r²SCAN single point with band energies, 6 runs (36 atoms, 96 k-points, spin-polarised): from 39 s (bands at 1 k-point) to 5.1 min (bands at 320 k-points) on 16 vCPUs (AMD EPYC), summing to 19 min.", "BoltzTraP2, band interpolation and Boltzmann transport (36 atoms, 12 bands, 588 irreducible k-points): 20 s on 4 vCPUs (AMD EPYC).", "Together these used 5.4 vCPU-hours."]}}